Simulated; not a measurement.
{"formula": "Ag8In2Sn", "space_group": "C2/m", "property": "plasma frequency and Fermi velocity", "method": {"name": "r²SCAN", "program": "The DFT code and BoltzTraP2 26.3.1", "known_error": "In our tests on 28 metals, its plasma frequencies missed the measured ones by 13% in the median and were mostly too high, most of all in the magnets Fe and FeSn, at 1.7 and 2.6 times the measured."}, "notes": ["BoltzTraP2 interpolated the bands from 5878 irreducible k-points. The sums over the Fermi surface are at 300 K, without spin–orbit coupling. The plasma frequency is Drude's, unscreened. All electrons are taken to have one mean free path λ, which isn't calculated. Correlations that make electrons heavier are left out.", "The remaining notes are on the crystal's structure and ground state.", "r²SCAN puts grey tin, the reference for Sn, about 0.1 eV per atom too far below white tin, the metal (against the real difference in Mehl et al., arXiv:2010.07168). So a metal's formation energy can be about 0.1 eV too high for each Sn atom, as our fit to measured intermetallics also finds, with a wide scatter. That changes its energy above the hull only where elemental Sn is a competing phase."], "values": {"plasma_frequency_eV": 6.86, "rms_fermi_velocity_1e5_m_per_s": 11.3, "resistivity_times_mean_free_path_1e-16_ohm_m2": 12.3, "lowest_plasma_frequency_eV": 6.6, "highest_plasma_frequency_eV": 7.16, "resistivity_times_mean_free_path_along_best_axis_1e-16_ohm_m2": 11.4, "resistivity_times_mean_free_path_along_worst_axis_1e-16_ohm_m2": 13.0}, "structure": {"cell": {"a": 15.023, "b": 4.277, "c": 6.672, "beta": 106.3}, "sites": [["Ag", "4i", 0.0895, 0, 0.454], ["Ag", "4i", 0.1805, 0, 0.9115], ["Ag", "4i", 0.3606, 0, 0.8134], ["Ag", "4i", 0.4572, 0, 0.2752], ["In", "4i", 0.2787, 0, 0.3541], ["Sn", "2a", 0, 0, 0]], "relaxed_in": "r²SCAN", "starting_structure": "a calculated one from the Alexandria database"}, "ground_state": {"method": "r²SCAN", "program": "dft", "energy_above_hull_meV_per_atom": 33, "magnetic_order": "none"}, "notes_on_the_results": {"notes": ["The plasma frequency is 7.16 eV at 11° from the normal to the ab plane, 6.81 along b and 6.60 at 11° from a, with a root mean square of 6.86. On their own k-mesh, these sums have 0.26 states per eV and atom at the Fermi level.", "The resistivity times λ is 11.4 × 10⁻¹⁶ Ω m² at 12° from the normal to the ab plane, 12.5 along b and 13.0 at 12° from a, with a harmonic mean of 12.3."]}, "run_times": {"this_property": ["r²SCAN single point with band energies, 17 runs (11 atoms, 225 k-points): from 17 s (bands at 109 k-points) to 50 s (bands at 839 k-points) on 16 vCPUs (AMD EPYC), summing to 8.9 min.", "BoltzTraP2, band interpolation and Boltzmann transport, 4 runs (11 atoms): from 12 s (6 bands, 109 irreducible k-points) to 28 s (7 bands, 2,240 irreducible k-points) on 4 vCPUs (Intel Xeon), summing to 68 s.", "BoltzTraP2, band interpolation and Boltzmann transport (11 atoms, 7 bands, 5,878 irreducible k-points): 2.6 min on 32 vCPUs (AMD EPYC).", "Together these used 3.8 vCPU-hours."]}}